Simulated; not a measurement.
{"formula": "Mn12O5F19", "space_group": "P1", "property": "electric field gradients and quadrupole couplings", "method": {"name": "r²SCAN+U (U = 1.7 eV on Mn)", "program": "dft", "known_error": "In our tests on 74 crystals, none a known magnet or with a U, 83 quadrupole couplings lay typically 10% from the measured ones, but small ones can be far off, and in four salts with nearly degenerate d orbitals Fe's Mössbauer splittings were mostly 1.6 to 3 times too large."}, "notes": ["The gradients are for atoms at rest. Vzz is the tensor's principal value of largest size. A coupling is the size of eQVzz/h, for the isotope's tabulated quadrupole moment Q (Stone, IAEA, INDC(NDS)-0833, 2021). A site's number counts its element's sites in the structure's order.", "The gradients are those of the magnetic state, whose order, uneven filling of the orbitals or slight distortion can give a site a gradient or an asymmetry that the structure's symmetry forbids. Where it makes a site's atoms differ, the largest is given. An NQR line leaves out the hyperfine field of that order, which would split it.", "The remaining notes are on the crystal's structure and ground state.", "r²SCAN+U can choose the wrong magnetic order, or give one to a crystal that really has none."], "caution": "Some of these results are doubtful; see the notes after them.", "structure": {"cell": {"a": 4.855, "b": 5.759, "c": 15.579, "alpha": 93.06, "beta": 89.6, "gamma": 93.36}, "sites": [["Mn", "1a", 0, 0, 0], ["Mn", "1a", -0.0108, 1.0069, 0.3364], ["Mn", "1a", 0.0137, 0.3278, 0.1634], ["Mn", "1a", 0.4792, 0.4653, 0.9963], ["Mn", "1a", 0.4673, 0.8138, 0.1606], ["Mn", "1a", 0.476, 0.5225, 0.3232], ["Mn", "1a", 0.5165, 0.4706, 0.659], ["Mn", "1a", 0.5189, 0.8032, 0.4989], ["Mn", "1a", 0.5139, 0.811, 0.826], ["Mn", "1a", 0.9212, 0.4056, 0.4946], ["Mn", "1a", 0.9872, 0.9539, 0.6586], ["Mn", "1a", 0.9886, 0.2771, 0.8217], ["O", "1a", 0.2062, 0.2666, 0.0595], ["O", "1a", 0.2697, 0.5405, 0.221], ["O", "1a", 0.6958, 0.5958, 0.4232], ["O", "1a", 0.7515, 0.7309, 0.5922], ["O", "1a", 0.7877, 0.0067, 0.7617], ["F", "1a", 0.2593, -0.0147, 0.5635], ["F", "1a", 0.2386, 0.2217, 0.7126], ["F", "1a", 0.2333, 0.0355, 0.8859], ["F", "1a", 0.2146, 0.3154, 0.3828], ["F", "1a", 0.2125, 0.0432, 0.224], ["F", "1a", 0.2862, 0.4991, 0.5481], ["F", "1a", 0.2606, 0.5235, 0.8789], ["F", "1a", 0.2599, 0.7632, 0.0445], ["F", "1a", 0.2661, 0.7294, 0.7175], ["F", "1a", 0.2621, 0.8066, 0.3997], ["F", "1a", 0.7016, 0.7851, 0.2728], ["F", "1a", 0.7286, 0.7531, 0.9429], ["F", "1a", 0.7293, 0.5139, 0.7766], ["F", "1a", 0.7309, 0.5543, 0.1041], ["F", "1a", 0.7427, 0.0874, 0.441], ["F", "1a", 0.757, 0.2394, 0.9356], ["F", "1a", 0.7926, 0.2409, 0.605], ["F", "1a", 0.7557, 0.0601, 0.1131], ["F", "1a", 0.7739, 0.2977, 0.2679]], "relaxed_in": "r²SCAN+U (U = 1.7 eV on Mn)", "starting_structure": "a calculated one from the Materials Project"}, "values": {"sites": {"Mn1": {"Vzz_1e21_V_per_m2": -1.69, "asymmetry": 0.92, "Vzz_axis": "towards a neighbouring O", "isotope": "55Mn", "quadrupole_coupling_size_MHz": 13.5, "highest_NQR_line_MHz": 3.62}, "Mn2": {"Vzz_1e21_V_per_m2": 3.41, "asymmetry": 0.53, "Vzz_axis": "at 86° to its shortest bond (to F)", "isotope": "55Mn", "quadrupole_coupling_size_MHz": 27.2, "highest_NQR_line_MHz": 7.78}, "Mn3": {"Vzz_1e21_V_per_m2": 1.26, "asymmetry": 0.91, "Vzz_axis": "at 48° to its shortest bond (to O)", "isotope": "55Mn", "quadrupole_coupling_size_MHz": 10.0, "highest_NQR_line_MHz": 2.69}, "Mn4": {"Vzz_1e21_V_per_m2": -2.29, "asymmetry": 0.66, "Vzz_axis": "at 12° to its shortest bond (to O)", "isotope": "55Mn", "quadrupole_coupling_size_MHz": 18.3, "highest_NQR_line_MHz": 5.11}, "Mn5": {"Vzz_1e21_V_per_m2": 1.27, "asymmetry": 0.96, "Vzz_axis": "at 73° to its shortest bond (to O)", "isotope": "55Mn", "quadrupole_coupling_size_MHz": 10.1, "highest_NQR_line_MHz": 2.69}, "Mn6": {"Vzz_1e21_V_per_m2": -2.66, "asymmetry": 0.53, "Vzz_axis": "towards a neighbouring O", "isotope": "55Mn", "quadrupole_coupling_size_MHz": 21.2, "highest_NQR_line_MHz": 6.06}, "Mn7": {"Vzz_1e21_V_per_m2": 1.6, "asymmetry": 0.51, "Vzz_axis": "at 53° to its shortest bond (to F)", "isotope": "55Mn", "quadrupole_coupling_size_MHz": 12.7, "highest_NQR_line_MHz": 3.65}, "Mn8": {"Vzz_1e21_V_per_m2": -2.33, "asymmetry": 0.57, "Vzz_axis": "at 78° to its shortest bond (to O)", "isotope": "55Mn", "quadrupole_coupling_size_MHz": 18.6, "highest_NQR_line_MHz": 5.28}, "Mn9": {"Vzz_1e21_V_per_m2": 1.92, "asymmetry": 0.96, "Vzz_axis": "at 72° to its shortest bond (to O)", "isotope": "55Mn", "quadrupole_coupling_size_MHz": 15.3, "highest_NQR_line_MHz": 4.07}, "Mn10": {"Vzz_1e21_V_per_m2": -6.1, "asymmetry": 0.81, "Vzz_axis": "at 24° to its shortest bond (to O)", "isotope": "55Mn", "quadrupole_coupling_size_MHz": 48.7, "highest_NQR_line_MHz": 13.3}, "Mn11": {"Vzz_1e21_V_per_m2": 2.22, "asymmetry": 0.84, "Vzz_axis": "at 34° to its shortest bond (to O)", "isotope": "55Mn", "quadrupole_coupling_size_MHz": 17.7, "highest_NQR_line_MHz": 4.81}, "Mn12": {"Vzz_1e21_V_per_m2": 1.09, "asymmetry": 0.71, "Vzz_axis": "at 72° to its shortest bond (to O)", "isotope": "55Mn", "quadrupole_coupling_size_MHz": 8.71, "highest_NQR_line_MHz": 2.42}, "O1": {"Vzz_1e21_V_per_m2": -9.55, "asymmetry": 0.35, "isotope": "17O", "quadrupole_coupling_size_MHz": 5.91, "highest_NQR_line_MHz": 1.73}, "O2": {"Vzz_1e21_V_per_m2": -8.94, "asymmetry": 0.48, "isotope": "17O", "quadrupole_coupling_size_MHz": 5.53, "highest_NQR_line_MHz": 1.59}, "O3": {"Vzz_1e21_V_per_m2": -8.26, "asymmetry": 0.51, "isotope": "17O", "quadrupole_coupling_size_MHz": 5.11, "highest_NQR_line_MHz": 1.47}, "O4": {"Vzz_1e21_V_per_m2": -6.9, "asymmetry": 0.86, "isotope": "17O", "quadrupole_coupling_size_MHz": 4.27, "highest_NQR_line_MHz": 1.16}, "O5": {"Vzz_1e21_V_per_m2": -10.4, "asymmetry": 0.4, "isotope": "17O", "quadrupole_coupling_size_MHz": 6.41, "highest_NQR_line_MHz": 1.87}, "F1": {"Vzz_1e21_V_per_m2": 10.6, "asymmetry": 0.36}, "F2": {"Vzz_1e21_V_per_m2": -6.76, "asymmetry": 0.67}, "F3": {"Vzz_1e21_V_per_m2": -6.36, "asymmetry": 0.59}, "F4": {"Vzz_1e21_V_per_m2": 8.75, "asymmetry": 0.69}, "F5": {"Vzz_1e21_V_per_m2": -5.57, "asymmetry": 0.69}, "F6": {"Vzz_1e21_V_per_m2": -5.82, "asymmetry": 0.75}, "F7": {"Vzz_1e21_V_per_m2": -6.79, "asymmetry": 0.79}, "F8": {"Vzz_1e21_V_per_m2": -6.75, "asymmetry": 0.78}, "F9": {"Vzz_1e21_V_per_m2": -6.04, "asymmetry": 0.66}, "F10": {"Vzz_1e21_V_per_m2": 7.84, "asymmetry": 0.69}, "F11": {"Vzz_1e21_V_per_m2": -6.39, "asymmetry": 0.76}, "F12": {"Vzz_1e21_V_per_m2": -6.71, "asymmetry": 0.75}, "F13": {"Vzz_1e21_V_per_m2": -6.67, "asymmetry": 0.88}, "F14": {"Vzz_1e21_V_per_m2": -6.21, "asymmetry": 0.64}, "F15": {"Vzz_1e21_V_per_m2": -5.26, "asymmetry": 0.53}, "F16": {"Vzz_1e21_V_per_m2": -6.4, "asymmetry": 0.52}, "F17": {"Vzz_1e21_V_per_m2": -5.73, "asymmetry": 0.46}, "F18": {"Vzz_1e21_V_per_m2": -6.81, "asymmetry": 0.77}, "F19": {"Vzz_1e21_V_per_m2": -7.62, "asymmetry": 0.87}}}, "ground_state": {"method": "r²SCAN+U", "program": "dft", "energy_above_hull_meV_per_atom": 56, "magnetic_order": "ferromagnetic", "kind_of_order_is_decided_in_this_method": false}, "notes_on_the_results": {"notes": ["By Löwdin's projections, Mn10's d orbitals hold 5.17 electrons, and dxy + dx²−y² − (dxz + dyz)/2 − dz² is −0.01, with z along the axis of Vzz; Mn2's d orbitals hold 5.17 electrons, and dxy + dx²−y² − (dxz + dyz)/2 − dz² is +0.02, with z along the axis of Vzz; Mn6's d orbitals hold 4.98 electrons, and dxy + dx²−y² − (dxz + dyz)/2 − dz² is +0.23, with z along the axis of Vzz. These counts move charge from anions to cations, so they compare only between sites with like neighbours, and to about 0.03 electron. A positive imbalance makes Vzz more positive, but uneven p orbitals, which aren't counted, often outweigh it.", "At O1, O2, O3, O4, O5, F1, F2, F3, F4, F5, F6, F7, F8, F9, F10, F11, F12, F13, F14, F15, F16, F17, F18 and F19, a coarser mesh of k-points may change the gradient by up to a quarter, or by 0.04 × 10²¹ V/m² where it is small.", "Where the asymmetry is near 1, Vzz's sign and axis say little.", "The remaining notes are on the crystal's structure and ground state.", "The magnetic order is undecided, since the lowest states are too close to rank with confidence.", "The electrons with a U may settle in several states, and this is the lowest that a search found in this cell.", "The ground state's Fermi level lies about 1.4 eV below a gap of about 1.5 eV, with 5 holes between them for every 36 atoms.", "The crystal comes out as a metal with its U, which suits insulators: a U favours moments, and an order of charges or orbitals that would open a gap can be missed."]}, "run_times": {"this_property": ["r²SCAN+U single point with electric field gradients, 2 runs (36 atoms, spin-polarised): 10 min (140 k-points) and 35 min (270 k-points) on 16 vCPUs (Intel Xeon).", "r²SCAN+U single point (36 atoms, 224 k-points, spin-polarised): 31 min on 16 vCPUs (Intel Xeon).", "Together these used 20 vCPU-hours."]}}